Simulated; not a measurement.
{"formula": "MgFeRh2", "space_group": "P4/mmm", "property": "magnetocrystalline anisotropy and orbital moments", "method": {"name": "r²SCAN with spin–orbit coupling, in the projected form, by second variation, summed by tetrahedra", "program": "dft", "known_error": "On 20 ferromagnetic metals in our tests, given their measured structures and orders, it had the measured easy direction for 16 and the anisotropy constant within a factor of two for 10, but another order can reverse its sign. r²SCAN has no unique form for spins that can tilt. On 60 random magnets with small cells, in the DFT code but with smearing, older PAW data and coarser k-meshes, the spin–orbit part in its multicollinear form, which we trust less, differed from the projected form's by a median of 21%, and had the other sign for 6. In the projected form, second variation came within 10% of self-consistent runs for 56 of the 58 of those that had both."}, "notes": ["The anisotropy is for 0 K, and includes the dipolar energy. We haven't tested the orbital moments against measurements.", "The remaining notes are on the crystal's structure and ground state.", "r²SCAN puts the magnetic metals Cr, Fe and Co too low in energy beside many of their compounds, so one that has been made can seem unstable, most of all where that element is among its competing phases.", "r²SCAN can give a metal moments that are too large, or that the real one lacks, and can choose the wrong order."], "values": {"anisotropy_constant_MJ_per_m3": -1.27, "anisotropy_energy_meV_per_magnetic_atom": -0.44, "easy_plane_at_right_angles_to": "c", "direction_is_clear_of_the_k_point_error": true, "field_that_turns_it_out_of_the_plane_T": 3.5, "spin_magnetisation_T": 0.92, "orbital_moments_μB": {"spins along c": {"Fe": 0.061, "Rh": 0.037}, "spins along a": {"Fe": 0.059, "Rh": 0.042}}}, "structure": {"cell": {"a": 4.288, "c": 3.02}, "sites": [["Mg", "1a", 0, 0, 0], ["Fe", "1c", 0.5, 0.5, 0], ["Rh", "2e", 0, 0.5, 0.5]], "relaxed_in": "r²SCAN", "starting_structure": "a calculated one from the Open Quantum Materials Database"}, "ground_state": {"method": "r²SCAN", "program": "dft", "energy_above_hull_meV_per_atom": 33, "magnetic_order": "ferromagnetic"}, "notes_on_the_results": {"notes": ["Spin–orbit coupling is added to the collinear state by second variation. In r²SCAN the spin moments within atomic spheres are Mg −0.05, Fe 3.43, Rh 0.63 μB. The magnetic atoms are taken to be those of Fe.", "The spins lie in the plane at right angles to c. Along c they cost 0.44 meV per magnetic atom more, so K = −1.27 MJ/m³, to within about 0.09 from the k-points and how they are summed.", "In meV per magnetic atom, the energy along a less that along c is made of −0.49 from spin–orbit coupling in second variation with smearing, +0.00 from removing the smearing and +0.05 from the dipolar fields between the atoms (without a sample's shape). Half the change in each element's spin–orbit energy is Mg +0.00, Fe −0.06, Rh −0.43. That splits what two elements cause together equally between them, and would add up to the first part if second order were exact.", "Orbital moments are means over a site's atoms, projected on orthogonalised (Löwdin) atomic orbitals, in second variation, and positive where parallel to the atom's spin.", "As a magnet it has no easy axis, and so no magnetic hardness.", "The dipolar part is summed over the spin density of the run without spin–orbit coupling. It leaves out each atom's field on itself, taking an atom to be all the points that lie nearest to it.", "In its projected form, r²SCAN sees the spin density only along the direction that is being tested, so a tilt of the spins away from that direction has no exchange field.", "The finest k-mesh has 18,522 points. The directions' energies are summed on it by tetrahedra, which have no smearing but converge more slowly with the k-mesh. The density, the spin and orbital moments and the elements' shares have a Gaussian smearing of 0.1 eV. The PAW data and the cutoff, of 561 eV, are the defaults of the DFT code.", "The remaining notes are on the crystal's structure and ground state.", "The crystal lies 33 meV per atom above another structure of this formula, one from OQMD in space group P4/mmm too but with its atoms arranged differently."]}, "run_times": {"this_property": ["r²SCAN single point (4 atoms, 686 k-points, spin-polarised): 16 s on 4 vCPUs (Intel Xeon).", "NumPy and SciPy, dipolar sum over the spin density: 2 s on 4 vCPUs (Intel Xeon).", "r²SCAN single point with force-theorem magnetic anisotropy, continued from the converged state, 2 runs (4 atoms, 686 k-points, spin-polarised): 92 s (5,488-point k-mesh for the non-self-consistent bands) and 2.5 min (18,522-point k-mesh for the non-self-consistent bands) on 4 vCPUs (Intel Xeon).", "Together these used 17 vCPU-minutes."]}}